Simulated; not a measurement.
{"property": "capture of carriers at a defect's level", "host": "α-Al₂O₃", "formula": "Al2O3", "space_group": "R-3c", "defect": "Ge on a site of Al next to Hf on a site of Al", "symbol": "Ge_Al–Hf_Al", "level": "(0/-1)", "series": ["Capture at the levels of Ge_Al–Hf_Al in α-Al₂O₃", "Capture at the (0/-1) level of Ge_Al in α-Al₂O₃, alone and with a neighbouring defect", "Capture at the (0/-1) level of Hf_Al in α-Al₂O₃, alone and with a neighbouring defect"], "method": "Every value is calculated by DFT, and not measured, in our plane-wave PAW DFT code. Each is under its method's name: the screened hybrid HSE06; DD-r²SCAN, which is r²SCAN with a share of 1/ε∞ = 0.322 of unscreened exact exchange; the middle-range hybrid HISS; or plain r²SCAN, whose gap is too narrow. The cell has 190 sites, on r²SCAN's lattice, with one mean-value k-point and smooth cutoffs centred on 510 eV (HSE06 and HISS) and 540 eV (DD-r²SCAN and r²SCAN). Each charge's start came from a search of many sites, shapes and spins in r²SCAN and HSE06, on an earlier build. HSE06 relaxed those starts. To find two states that a downhill path joins, one charge's structure is then given the other charge and relaxed. Each method relaxed both states at those spins, and followed each along the line through the minima, with closed shells kept unpolarised. Lower electronic states were searched for at both minima's structures, and not at the other points. The points take a looser SCF tolerance than the default, which moved a test's energy by under 0.2 meV. Where the carrier leaves its orbital on the defect, the difference of the two curves is extended as a straight line. Levels have Kumagai and Oba's correction (Phys. Rev. B 89, 195205), and count from that method's own band edges. The ions beyond the cell are added, as a second vibration that a point charge displaces, to the relaxation energies, Huang–Rhys factors, light, barriers and cross-sections. Cross-sections follow Alkauskas, Yan and Van de Walle (Phys. Rev. B 90, 075202), on each method's anharmonic curves. All take HSE06's electron–phonon coupling with the bands within 26 meV of the edge, uncorrected for the cell's charge, and a point charge's Sommerfeld factor at HSE06's harmonic mean mass. That analysis is by our own code. There is no spin–orbit coupling, dispersion term, vibrational entropy or narrowing of the gap by vibrations.", "lab_check": {"result": "This kind missed most of the marks that were set before it was compared with measurements. Only its levels passed. The figures are HSE06's, mostly for Si, Ge and GaN, and no gate oxide or silicon nitride was checked.", "levels": "Passed in HSE06 and DD-r²SCAN, and missed in the other two. 55 of 57 were found, and missed by 0.13 eV on average (10% of the gap), and by up to 0.67. DD-r²SCAN's missed by 0.13, HISS's by 0.18 and r²SCAN's by 0.28. Differences within a host missed by 0.14 eV, which is 90% of their mean size, though those over 0.2 eV had the right sign in 93% of pairs. The only three in oxides (Ga₂O₃ and ZnO) were all about 0.4 eV too shallow (34 to 71% of their depth). HSE06's gaps of GaN and AlN are 8% too narrow, and the other hybrids' 5 to 16% too wide. Oxides' gaps may be further off.", "relaxation_energies": "Missed. 20 were too large by 0.17 eV on average (53% of the measured mean), as an offset and not a factor, and the other hybrids' were larger still. In GaN about 0.07 eV of that comes from how the measured ones are defined. Changes within a host were good to 28%, and those over 0.1 eV had the right sign in 96% of pairs. Ten phonon energies were 37% too low, largely as they leave out the ions beyond the cell.", "light": "Missed. All 16 energies were too low, by 0.45 eV on average (17%; DD-r²SCAN's missed by 12% and HISS's by 11%) and by up to 1.3 in ZnO, though changes over 0.2 eV within a host all had the right sign. Ten widths in GaN were within 11% on average, but their order was unreliable.", "cross_sections": "Missed badly. 30 of 44 got a value. The 16 that release under three times their relaxation energy were off by a median factor of 10, and by up to 10⁵. The other 14 were off by a median factor of about 6,000, and by up to 10¹⁰ or more, nearly all too low, as were all 7 at attractive centres.", "barriers": "Missed. The cross-sections' own had a value for only 11, which missed by 0.02 eV on average, or as much as their size. Of the 16 classical barriers on the curves, 8 were under 0.1 eV, and the rest were 0.12 to 2.3 eV. So a high barrier or a small cross-section here doesn't show that the real capture is slow."}, "known_error": "A random sample, of 69 levels of 25 defects, was repeated in HSE06 in a cell about twice as large, at one k-point. In gaps over 2 eV the levels moved by 0.3% of the gap on average, the relaxation energies by 1.5% of their mean and the barriers by 5% of theirs. In narrower gaps those were 1.3%, 7% and 27%, the last mostly in a few cases. Cross-sections typically moved under twofold, but at worst by over 10⁵ (in Ge). By the later, fuller set of those repeats, about one in nine distances between the minima, and one in seven Huang–Rhys factors, moved by 10% or more. Searching 26 crossings in all coordinates changed their barriers by about 20% of their mean, and lowered 5 by over 0.1 eV. In a small cell, VASP's HSE06 repeated 172 sums of the two relaxation energies to 0.3% of their mean in the wider gaps, and to 0.5% in the narrower. In one more it ended in another electronic state, and was 55% higher. A barrier that rests on an extended curve is rough. Searching 61 defects again, with three times the random moves, found a lower state at 7 of their 183 stable charges (4%).", "definitions": "Q is the mass-weighted distance along the straight line from the higher charge's minimum (x = 0) to the lower's (x = 1). A charge's relaxation energy is its energy at the other's structure above its own minimum. Its phonon energy is from the cell's curvature along Q about that minimum, and its Huang–Rhys factor counts the phonons in its relaxation. A barrier on the curves is the least classical energy at which the two states meet, with the carrier at its band's edge. Tunnelling or a crossing off the line can make a real activation energy far lower, and a repulsive centre's field adds to it. Marcus's is (released − λ)²/4λ, for the mean relaxation energy λ, where the two are within twofold. A capture is inverted if it releases more than the final charge's relaxation energy. Light's energies are vertical ones, between the level and that band's edge. They're given where they lie in the gap and both charges keep the carrier on the defect, and don't show that it glows. A width is at half height, for a Gaussian. It takes one vibration along the line for all those in the cell, and so is narrower than they would give wherever soft and stiff ones both take part. A cross-section is for direct capture by many phonons alone, into one final structure, and is the coefficient over √(3kT/m), with the density-of-states mass. It leaves out capture through excited or hydrogen-like states, other vibrations, Auger capture and light, so a real one can be far larger. The carrier is taken to be in its band, though many oxides trap holes by themselves. A host's atom between the sites, with an empty site beside it, has sometimes just swung aside by about 1 Å, with its bonds whole. A small v is a vacancy.", "notes_with_values_in_HSE06_unless_they_name_another_method": ["Some of these results are doubtful; see the notes after them."], "band_gap_eV": {"HSE06": 8.11, "DD-r²SCAN": 10.15, "HISS": 9.45, "r²SCAN": 7.15}, "level_above_valence_band_eV": {"HSE06": 6.76, "DD-r²SCAN": 7.88, "HISS": 7.52, "r²SCAN": 5.91}, "distance_between_the_minima_u½Å": {"HSE06": 3.32, "DD-r²SCAN": 3.28, "HISS": 3.3, "r²SCAN": 3.26}, "longest_move_of_an_atom_Å": {"HSE06": 0.26, "DD-r²SCAN": 0.26, "HISS": 0.27, "r²SCAN": 0.25}, "part_of_each_relaxation_energy_from_ions_beyond_the_cell_eV": 0.39, "states": [{"charge": 0, "net_spin_μB": 0, "structure_in_HSE06": "One Hf lies 0.32 Å from a 6-fold site of Al, with 6 O at 2.03 to 2.12 Å and 1 Ge at 2.56 Å. One Ge lies on a 6-fold site of Al, with 3 O at 1.86 Å. Those two atoms are 2.56 Å apart.", "relaxation_energy_eV": {"HSE06": 1.72, "DD-r²SCAN": 1.92, "HISS": 1.92, "r²SCAN": 1.64}, "phonon_energy_meV": {"HSE06": 36, "DD-r²SCAN": 38, "HISS": 39, "r²SCAN": 35}, "Huang_Rhys_factor": {"HSE06": 41.0, "DD-r²SCAN": 43.0, "HISS": 43.0, "r²SCAN": 40.0}}, {"charge": -1, "net_spin_μB": 1, "structure_in_HSE06": "One Hf lies 0.44 Å from a 6-fold site of Al, with 6 O at 2.00 to 2.17 Å. One Ge lies 0.49 Å from a 6-fold site of Al, with 3 O at 2.00 to 2.01 Å. Those two atoms are 2.70 Å apart.", "relaxation_is_a_rough_one_from_an_extended_curve_in": "HSE06 and r²SCAN", "relaxation_energy_eV": {"HSE06": 1.96, "DD-r²SCAN": 1.91, "HISS": 1.86, "r²SCAN": 1.87}, "phonon_energy_meV": {"HSE06": 36, "DD-r²SCAN": 40, "HISS": 39, "r²SCAN": 36}, "Huang_Rhys_factor": {"HSE06": 47.0, "DD-r²SCAN": 42.0, "HISS": 41.0, "r²SCAN": 44.0}}], "electron_capture": {"reaction": "Ge_Al–Hf_Al(0) + e⁻ → Ge_Al–Hf_Al(-1)", "centre": "neutral", "energy_released_eV": {"HSE06": 1.35, "DD-r²SCAN": 2.27, "HISS": 1.92, "r²SCAN": 1.24}, "barrier_rests_on_an_extended_curve_in": "HSE06, DD-r²SCAN, HISS and r²SCAN", "barrier_on_the_curves_eV": {"HSE06": 0.05, "DD-r²SCAN": 0.0, "HISS": 0.02, "r²SCAN": 0.06}, "Marcus's_barrier_eV": {"HSE06": 0.03, "DD-r²SCAN": 0.02, "HISS": 0.0, "r²SCAN": 0.04}, "emitted_light_eV": {"DD-r²SCAN": 0.36, "HISS": 0.06}, "absorbed_light_that_frees_the_carrier_eV": {"HSE06": 3.07, "DD-r²SCAN": 4.19, "HISS": 3.85, "r²SCAN": 2.88}, "direct_multiphonon_cross_section_at_300_K_cm²": {"HSE06": 4.4e-15, "DD-r²SCAN": 2.4e-14, "HISS": 1.4e-14, "r²SCAN": 3.6e-15}, "its_range_among_the_hybrids_in_decades": 0.7, "in_HSE06": {"coupling_eV_per_u½Å": 0.051, "coupling_taken_at": "Ge_Al–Hf_Al(-1)", "Sommerfeld_factor_at_300_K": 1.0, "coefficient_at_300_K_cm³_per_s": 8.3e-08, "cross_section_cm²": {"150 K": 4.5e-15, "450 K": 4.4e-15}, "its_activation_energy_near_300_K_eV": 0.0}}, "hole_capture": {"reaction": "Ge_Al–Hf_Al(-1) + h⁺ → Ge_Al–Hf_Al(0)", "centre": "attractive", "energy_released_eV": {"HSE06": 6.76, "DD-r²SCAN": 7.88, "HISS": 7.52, "r²SCAN": 5.91}, "barrier_on_the_curves_eV": {"HSE06": "over 2.5", "DD-r²SCAN": "over 2.5", "HISS": "over 2.5", "r²SCAN": "over 2.5"}, "Marcus's_barrier_eV": {"HSE06": "over 2.5", "DD-r²SCAN": "over 2.5", "HISS": "over 2.5", "r²SCAN": 2.46}, "emitted_light_eV": {"HSE06": 5.04, "DD-r²SCAN": 5.96, "HISS": 5.6, "r²SCAN": 4.27}, "its_width_at_0_K_eV": {"HSE06": 0.63, "DD-r²SCAN": 0.66, "HISS": 0.65, "r²SCAN": 0.62}, "absorbed_light_that_frees_the_carrier_eV": {"DD-r²SCAN": 9.79, "HISS": 9.39}, "doubts_on_the_cross_section": "In HSE06 the capture releases over three times its relaxation energy, where one vibration gives far too little, and other routes usually take over. An attractive centre often captures much faster through its hydrogen-like states.", "direct_multiphonon_cross_section_at_300_K_cm²": {"HSE06": "under 1e-24", "DD-r²SCAN": "under 1e-24", "HISS": "under 1e-24", "r²SCAN": "under 1e-24"}, "in_HSE06": {"coupling_eV_per_u½Å": 0.018, "coupling_taken_at": "Ge_Al–Hf_Al(-1)", "Sommerfeld_factor_at_300_K": 15.0}}, "agreement_between_methods": {"the_level_lies": {"in the gap's upper half": "HSE06, DD-r²SCAN, HISS and r²SCAN"}, "the_lower_barrier_on_the_curves_is": {"the electron's": "HSE06, DD-r²SCAN, HISS and r²SCAN"}, "the_electron's_capture_is": {"not inverted": "HSE06 and r²SCAN", "inverted": "DD-r²SCAN and HISS"}, "the_hole's_capture_is": {"inverted": "HSE06, DD-r²SCAN, HISS and r²SCAN"}, "range_of_λ_among_the_hybrids_as_percent_of_its_mean": 4}, "atoms_in_HSE06": {"orbital_that_takes_the_carrier": "By Löwdin's projections at x = 0.5 and one k-point, which can make like atoms differ, it has 46% on Ge1 (mostly p), 16% on Hf1 (mostly d), 7% on O2 (mostly p), 7% on O1 (mostly p) and 7% on O3 (mostly p), and 1% on the half of the atoms that is furthest from the defect.", "bonds_and_near_distances_that_change_most_Å_from_0_to_-1": ["O3–Al3 2.075 → 1.915", "O2–Al1 2.075 → 1.915", "Al2–O1 2.075 → 1.915", "O2–Ge1 1.863 → 2.005", "O3–Ge1 1.863 → 2.005", "O1–Ge1 1.863 → 2.005"], "columns": "atom | place at x = 0, in Å from the defect's middle | move to x = 1, in Å | moments at x = 0 and 1, in μB | Bader charges likewise", "nearest_atoms": ["Hf1 | 0.00 0.00 1.28 | 0.00 0.00 -0.10 | 0.00 0.15 | 2.62 2.56", "Ge1 | 0.00 0.00 -1.28 | 0.00 0.00 -0.24 | 0.00 0.40 | 1.48 0.93", "O1 | -0.96 1.44 -1.98 | -0.13 0.20 0.08 | 0.00 0.06 | -1.59 -1.65", "O2 | -0.76 -1.55 -1.98 | -0.11 -0.22 0.08 | 0.00 0.06 | -1.59 -1.65", "O3 | 1.73 0.12 -1.98 | 0.24 0.01 0.08 | 0.00 0.06 | -1.59 -1.65", "O4 | 0.89 -1.62 0.42 | 0.01 0.01 -0.03 | 0.00 0.02 | -1.59 -1.58", "O5 | -1.84 0.04 0.42 | 0.00 -0.01 -0.03 | 0.00 0.02 | -1.59 -1.58", "O6 | 0.96 1.58 0.42 | -0.01 0.00 -0.03 | 0.00 0.02 | -1.59 -1.58", "O7 | -0.75 1.59 2.47 | 0.00 0.00 -0.01 | 0.00 0.00 | -1.64 -1.66", "O8 | 1.75 -0.14 2.47 | -0.01 0.00 -0.01 | 0.00 0.00 | -1.64 -1.66", "O9 | -1.00 -1.45 2.47 | 0.00 0.01 -0.01 | 0.00 0.00 | -1.64 -1.66", "Al1 | 0.02 -2.84 -0.55 | -0.03 0.01 -0.01 | 0.00 0.01 | 2.59 2.59", "Al2 | -2.47 1.40 -0.55 | 0.02 0.02 -0.01 | 0.00 0.01 | 2.59 2.59", "Al3 | 2.45 1.44 -0.55 | 0.01 -0.03 -0.01 | 0.00 0.01 | 2.59 2.59"]}, "curves_in_HSE06": {"columns": "x | Q in u½Å | the cell's energy in eV above its own minimum, of Ge_Al–Hf_Al(0) | of Ge_Al–Hf_Al(-1). Brackets mark a point that the curve leaves out, as one charge's electrons are changing their state there or before it, and a dash one that wasn't obtained.", "points": ["-1.16 | -3.85 | 2.611 | –", "-0.86 | -2.87 | 1.410 | –", "-0.58 | -1.92 | 0.614 | –", "-0.30 | -1.00 | 0.160 | (1.728)", "0.00 | 0.00 | 0.000 | (1.451)", "0.25 | 0.83 | 0.099 | 0.930", "0.50 | 1.66 | 0.374 | 0.435", "0.75 | 2.49 | 0.790 | 0.110", "1.00 | 3.32 | 1.322 | 0.000", "1.28 | 4.26 | 2.058 | 0.139", "1.59 | 5.27 | 3.037 | 0.603", "1.89 | 6.28 | 4.249 | 1.409", "2.20 | 7.31 | 5.770 | 2.605"]}, "host_crystal": {"primitive_cell_Å": ["-4.7596 0.0000 0.0000", "2.3798 -4.1219 0.0000", "-2.3798 1.3740 4.3321"], "supercell_matrix": [[-2, -3, -1], [0, 2, -1], [3, 0, -1]], "nearest_image_Å": 12.7, "means_over_directions_in_r²SCAN": {"optical_permittivity": 3.1, "static_permittivity": 10.1, "mean_longitudinal_optical_phonon_meV": 108}, "masses_of_one_band_and_valley_in_HSE06": {"electron": {"density_of_states": 0.38, "harmonic_mean": 0.38}, "hole": {"density_of_states": 2.1, "harmonic_mean": 0.9}}}, "notes_on_the_results": {"notes_with_values_in_HSE06_unless_they_name_another_method": ["In DD-r²SCAN and HISS the carrier changes its orbital on the defect between the minima. The curves keep to one orbital, so barriers beyond that change are less sure."]}, "run_times": ["HSE06 relaxation and search for lower electronic states in our DFT code, 3 runs (190 atoms): 20 to 30 s each on one H100.", "HSE06 in our DFT code: both charges' relaxations, the points of both curves, and the searches for lower electronic states (190 atoms): 193 s on one H100.", "HSE06 relaxation of the perfect supercell, and band edges in the primitive cell, in our DFT code (190 atoms): 22 s on one H200.", "HSE06 electron–phonon couplings with the band edges in our DFT code (190 atoms): 89 s on one H100.", "DD-r²SCAN in our DFT code: both charges' relaxations, the points of both curves, and the searches for lower electronic states (190 atoms): 297 s on one H100.", "DD-r²SCAN relaxation of the perfect supercell, and band edges in the primitive cell, in our DFT code (190 atoms): 14 s on one H200.", "HISS in our DFT code: both charges' relaxations, the points of both curves, and the searches for lower electronic states (190 atoms): 348 s on one H100.", "HISS relaxation of the perfect supercell, and band edges in the primitive cell, in our DFT code (190 atoms): 28 s on one H200.", "r²SCAN in our DFT code: both charges' relaxations, the points of both curves, and the searches for lower electronic states (190 atoms): 775 s on 32 vCPUs (Intel Xeon 6975P-C).", "r²SCAN relaxation of the perfect supercell, and band edges in the primitive cell, in our DFT code (190 atoms): 12 s on 32 vCPUs (AMD EPYC)."]}